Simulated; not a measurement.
{"formula": "Hf2Pd3Au3", "space_group": "R32", "property": "relaxed structure and formation energy", "method": {"name": "r²SCAN", "program": "our DFT code", "known_error": "On alloys and other crystals with few anions or none in our tests, it missed measured formation enthalpies by 0.05 eV per atom and volumes by 1.5% on average. Its competing phases and elements may have used any of our builds. Put on one zero, their energies agreed within 0.13 meV per atom in nine of ten, but about one magnetic run in fifty ended in another state."}, "notes": ["The values with spin–orbit coupling rest on a further run, with no atom moved. All the others leave it out. In our tests on six compounds, our DFT code and VASP differed by 0.01 eV per atom on average in the coupling's effect on the formation energy.", "The hull is built from a list of measured and predicted phases of these elements, in the same method. Most of those were relaxed by a learned potential and then loosely by DFT, which in a few left the potential's cell as it was.", "In our tests the cohesive energies of 22 transition metals missed by 0.4 eV per atom on average, and a compound carries its elements' errors in proportion.", "The states at the Fermi level are averaged over about 0.1 eV.", "The formation energy is relative to hcp Hf, fcc Pd (ferromagnetic in r²SCAN, unlike the real metal; the moments lower that metal by about 10 meV per Pd atom) and fcc Au.", "Our list of phases has no other structure of this formula, so none was compared."], "structure": {"cell": {"a": 7.319, "c": 8.9}, "sites": [["Hf", "6c", 0, 0, 0.2467], ["Pd", "9d", 0.2504, 0, 0], ["Au", "9e", 0.7473, 0, 0.5]], "relaxed_in": "r²SCAN", "before_relaxation": {"source": "a calculated one from the Alexandria database", "space_group": "R32", "cell": {"a": 7.367, "c": 8.987}, "sites": [["Hf", "6c", 0, 0, 0.2455], ["Pd", "9d", 0.2502, 0, 0], ["Au", "9e", 0.7485, 0, 0.5]]}}, "values": {"formation_energy_eV_per_atom": -0.657, "energy_above_hull_meV_per_atom": 50, "cohesive_energy_eV_per_atom": 5.07, "band_gap_eV": 0.0, "states_at_fermi_level_per_eV_per_atom": 0.41, "unenhanced_sommerfeld_coefficient_mJ_per_K2_per_mol_of_atoms": 0.96, "density_g_per_cm3": 15.29, "volume_Å3_per_atom": 17.2, "magnetic_order": "none", "formation_energy_with_spin_orbit_eV_per_atom": -0.67, "band_gap_with_spin_orbit_eV": 0.0, "states_at_fermi_level_with_spin_orbit_per_eV_per_atom": 0.41, "dimensions_of_bonding": 3, "is_polar": false, "nearest_neighbours_Å": {"Pd–Au": 2.58, "Hf–Pd": 2.86}, "neighbours": {"Hf": "6 Pd (3 at 2.86 and 3 at 2.90 Å) and 6 Au (3 at 2.87 and 3 at 2.92 Å) [icosahedron]", "Pd": "6 Au (2 at 2.58, 2 at 3.15 and 2 at 3.17 Å), 4 Hf (2 at 2.86 and 2 at 2.90 Å) and 4 Pd (2 at 3.15 and 2 at 3.17 Å)", "Au": "6 Pd (2 at 2.58, 2 at 3.15 and 2 at 3.17 Å), 4 Hf (2 at 2.87 and 2 at 2.92 Å) and 4 Au (2 at 3.14 and 2 at 3.20 Å)"}, "lowest_mixture_of_other_formulas": [{"formula": "HfPdAu2", "space_group": "Pmmn", "share_of_atoms": 0.75, "formation_energy_eV_per_atom": -0.648, "structure_is_from": "OQMD"}, {"formula": "HfPd3", "space_group": "P6_3/mmc", "share_of_atoms": 0.25, "formation_energy_eV_per_atom": -0.881, "structure_is_from": "the Materials Project"}], "energy_above_that_mixture_meV_per_atom": 50}, "notes_on_the_results": {"notes": ["DFT reaches this structure both by itself and after a learned potential has taken the relaxation's first steps. No distortion of lower symmetry was looked for, except any that an order of spins or orbitals brings, so the crystal may be unstable against one.", "No lower state came from starting with parallel spins."]}, "run_times": {"relaxation_and_ground_state": ["The learned potential PET-MAD, first guess at the structure, which DFT may not use (8 atoms): 13 s on 4 vCPUs (AMD EPYC).", "Our DFT code, r²SCAN single point, 6 runs (8 atoms): from 11 s to 30 s (both of those: 256 k-points, spin-polarised, light settings) on 4 vCPUs, summing to 1.9 min.", "Our DFT code, r²SCAN relaxation (8 atoms, 7×7×7 k-mesh, 9 steps): 19 s on 16 vCPUs (Intel Xeon).", "Our DFT code, r²SCAN relaxation, 2 runs (8 atoms): 12 s (250 k-points, 3 steps) and 23 s (108 k-points, 5 steps) on 4 vCPUs.", "Our DFT code, r²SCAN single point with band energies (8 atoms, 500 k-points, bands at 182 k-points): 25 s on 16 vCPUs (Intel Xeon).", "Our DFT code, r²SCAN single point with density of states (8 atoms, 128 k-points, 1,024-point k-mesh for the density of states): 35 s on 4 vCPUs (Intel Xeon).", "Our DFT code, r²SCAN+SOC single point with density of states (8 atoms, 128 k-points, 1,024-point k-mesh for the density of states): 40 s on 16 vCPUs (Intel Xeon).", "Together these used 35 vCPU-minutes."]}}